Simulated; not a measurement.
{"title": "Cd dissolved in NiAl", "series": ["Cd in intermetallic compounds, on a host atom's site", "Guests in NiAl, on the Al site", "Guests in NiAl, on the Ni site"], "method": "Plane-wave PAW DFT in our DFT code, in a neutral periodic cell of the ideal crystal, of fixed size, at 0 K, with no zero-point energy or spin–orbit coupling. The learned potential PET-OMat-S 1.0 proposed starting structures, and gives none of the values. r²SCAN relaxed them with quicker settings: a 2×2×2 k-mesh, a smearing of 0.2 eV, coarser grids, larger cores for a host's late metals, and plane waves that fade out around 390 eV. r²SCAN's energies are single points at those structures, on a 6×6×6 mesh (interpolated from a coarser one) with that cutoff at 510 eV and a search for lower electronic and magnetic states, and are extrapolated from a smearing of 0.1 eV to none. PBEsol, RPBE and optB86b-vdW gave single points on the coarse mesh, with spin only where r²SCAN has moments and with those structures stretched to each one's own lattice, and take r²SCAN's correction for the mesh.", "definitions": "A solution energy is that of putting one guest atom in the crystal, and is positive where that costs energy. The guest comes from hexagonal close-packed Cd. A removed host atom goes to a reservoir at either of two limits. Each is where the host meets that pure element (face-centred cubic Ni; face-centred cubic Al) or, if that comes first, where the other element's vacancies cost nothing. Each method has its own limits, which are named as in r²SCAN. These are outer bounds, which ignore antisites, the host's other compounds and any that the guest would form. A relaxation volume is by how much the defect would swell a free crystal, from the cell's pressure. The strain energy is roughly what that swelling would take off the solution energy, and hasn't been taken off. A route's highest saddle includes the making of any vacancy, and so is its activation energy in equilibrium, along its easiest direction. Routes and sites that aren't listed aren't compared, and may be lower.", "known_errors": "These solution energies haven't been checked against measurements. In compounds, activation energies were on average 51% off the measured ones, and 9 of 10 were too high. That misses our mark for the values. In tests, a final mesh 1.6 times as dense moved 9 solution energies by 0.03 eV on average (0.9% of their size, and 0.06 eV at most). Cells of twice the size moved 15 solution energies by 0.05 eV on average (1.4% of their size, and 0.19 eV at most). VASP in our DFT code's place moved 9 solution energies by 0.01 eV on average (0.3% of their size, and 0.03 eV at most).", "doubts": ["Some of these results are doubtful; see the notes after them."], "host": {"name": "NiAl", "structure": "CsCl type", "space_group": "Pm-3m (221)", "r²SCAN lattice constants, Å": [2.864, 2.864, 2.864], "r²SCAN bulk modulus, GPa": 176, "supercell": "108 sites, at least 12.15 Å from their images", "formation energy, eV per atom": {"r²SCAN": -0.67, "PBEsol": -0.67, "RPBE": -0.64, "optB86b-vdW": -0.66}, "r²SCAN mean Bader charges, e": {"Ni": -1.94, "Al": 1.94}, "r²SCAN chemical potentials, in eV from the pure elements'": {"Ni-rich": {"Ni": 0.0, "Al": -1.35}, "Al-rich (where Ni vacancies cost nothing)": {"Ni": -1.06, "Al": -0.29}}}, "sites": {"on the Ni site": {"solution energy, eV": {"against pure Ni": {"r²SCAN": 2.79, "PBEsol": 2.61, "RPBE": 2.65, "optB86b-vdW": 2.65}, "Ni-rich": {"r²SCAN": 2.79, "PBEsol": 2.61, "RPBE": 2.65, "optB86b-vdW": 2.65}, "Al-rich (where Ni vacancies cost nothing)": {"r²SCAN": 1.73, "PBEsol": 1.49, "RPBE": 1.61, "optB86b-vdW": 1.59}}, "agreement": "r²SCAN, PBEsol, RPBE and optB86b-vdW put its value against pure Ni from 2.61 to 2.79 eV, a spread of 6% of r²SCAN's value.", "in r²SCAN": {"guest's nearest atoms' distances, Å": {"Al": [2.62, 2.63, 2.63, 2.63, 2.63, 2.63, 2.63, 2.63], "Ni": [2.86, 2.86, 2.86, 2.86, 2.86, 2.86]}, "guest's Bader charge, e": -1.11, "guest's Bader volume, Å³": 19.5, "guest's moment, μB": 0.0, "relaxation volume, Å³": 11.5, "those distances in the perfect crystal, Å": {"Al": [2.48, 2.48, 2.48, 2.48, 2.48, 2.48, 2.48, 2.48], "Ni": [2.86, 2.86, 2.86, 2.86, 2.86, 2.86]}, "guest's distance from the site, Å": 0.0, "largest move of a host atom, Å": 0.15, "strain energy of the fixed cell, eV": 0.06, "atoms around the guest (x y z from it, Å)": "Al 1.52 1.52 1.52; Al 1.52 1.52 -1.52; Al -1.52 1.51 -1.52; Al -1.52 1.52 1.52; Al 1.52 -1.52 1.52; Al 1.52 -1.52 -1.51; Al -1.52 -1.52 -1.51; Al -1.52 -1.52 1.51; Ni 2.86 0.00 0.00; Ni 0.00 0.00 -2.86; Ni -2.86 0.00 0.00; Ni 0.00 2.86 0.00; Ni 0.00 0.00 2.86; Ni 0.00 -2.86 0.00"}}, "on the Al site": {"solution energy, eV": {"against pure Al": {"r²SCAN": 1.88, "PBEsol": 1.68, "RPBE": 1.77, "optB86b-vdW": 1.69}, "Ni-rich": {"r²SCAN": 0.54, "PBEsol": 0.34, "RPBE": 0.5, "optB86b-vdW": 0.37}, "Al-rich (where Ni vacancies cost nothing)": {"r²SCAN": 1.59, "PBEsol": 1.46, "RPBE": 1.54, "optB86b-vdW": 1.44}}, "agreement": "r²SCAN, PBEsol, RPBE and optB86b-vdW put its value against pure Al from 1.68 to 1.88 eV, a spread of 11% of r²SCAN's value.", "in r²SCAN": {"guest's nearest atoms' distances, Å": {"Ni": [2.59, 2.59, 2.59, 2.59, 2.59, 2.59, 2.59, 2.59], "Al": [2.87, 2.87, 2.87, 2.87, 2.87, 2.87]}, "guest's Bader charge, e": -0.03, "guest's Bader volume, Å³": 15.1, "guest's moment, μB": 0.0, "relaxation volume, Å³": 6.3, "those distances in the perfect crystal, Å": {"Ni": [2.48, 2.48, 2.48, 2.48, 2.48, 2.48, 2.48, 2.48], "Al": [2.86, 2.86, 2.86, 2.86, 2.86, 2.86]}, "guest's distance from the site, Å": 0.0, "largest move of a host atom, Å": 0.11, "strain energy of the fixed cell, eV": 0.02, "atoms around the guest (x y z from it, Å)": "Ni -1.50 -1.50 -1.49; Ni 1.50 1.50 1.49; Ni -1.50 -1.50 1.50; Ni -1.50 1.50 1.49; Ni 1.50 -1.50 -1.50; Ni -1.50 1.50 -1.49; Ni 1.50 -1.49 1.50; Ni 1.50 1.50 -1.49; Al 0.00 0.00 -2.87; Al 0.00 0.00 2.87; Al 0.00 -2.87 0.00; Al 0.00 2.87 0.00; Al -2.87 0.00 0.00; Al 2.87 0.00 0.00"}}}, "compared": {"Ni-rich": {"lowest of these sites": {"r²SCAN": "Al site", "PBEsol": "Al site", "RPBE": "Al site", "optB86b-vdW": "Al site"}, "each route's highest saddle over the guest on its lowest site, eV": {"by Ni vacancies": {"r²SCAN": 5.98, "PBEsol": 5.92, "RPBE": 5.48, "optB86b-vdW": 5.71}, "by Al vacancies": {"r²SCAN": 2.9, "PBEsol": 2.77, "RPBE": 2.43, "optB86b-vdW": 2.52}}, "lowest of these routes": {"r²SCAN": "by Al vacancies", "PBEsol": "by Al vacancies", "RPBE": "by Al vacancies", "optB86b-vdW": "by Al vacancies"}}, "Al-rich (where Ni vacancies cost nothing)": {"lowest of these sites": {"r²SCAN": "Al site", "PBEsol": "Al site", "RPBE": "Al site", "optB86b-vdW": "Al site"}, "each route's highest saddle over the guest on its lowest site, or in a pair with a vacancy where that lies lower, eV": {"by Ni vacancies": {"r²SCAN": 2.81, "PBEsol": 2.65, "RPBE": 2.41, "optB86b-vdW": 2.52}, "by Al vacancies": {"r²SCAN": 3.96, "PBEsol": 3.97, "RPBE": 3.52, "optB86b-vdW": 3.58}}, "such a pair's depth under the lowest site, with its vacancy paid for and with no clusters, eV": {"on Ni sites": {"r²SCAN": -0.02, "PBEsol": 0.09, "RPBE": 0.05, "optB86b-vdW": -0.03}}, "lowest of these routes": {"r²SCAN": "by Ni vacancies", "PBEsol": "by Ni vacancies", "RPBE": "by Ni vacancies", "optB86b-vdW": "by Ni vacancies"}}}, "notes_on_the_results": {"doubts": ["The route by Ni vacancies has doubts, which its own record lists.", "The route by Al vacancies has doubts, which its own record lists."]}, "run_times": ["r²SCAN relaxation of the perfect supercell, in our DFT code (108 atoms): 32 s on 16 vCPUs (AMD EPYC).", "r²SCAN single points at the full cutoff, on the fine mesh with a search for lower electronic states, and on the coarse mesh, in our DFT code (108 atoms): 1,017 s on 16 vCPUs (AMD EPYC).", "single points in PBEsol, RPBE, optB86b-vdW, in our DFT code (108 atoms): 93 s on 8 vCPUs (AMD EPYC).", "relaxations of a reference crystal or molecule in each functional, in our DFT code, 8 runs (1 to 2 atoms): 6 to 23 s each on 8 vCPUs (AMD EPYC, Intel Xeon).", "a search for single sites' forms with the learned potential PET-OMat-S 1.0, which only proposes structures, 2 runs (108 atoms): 52 s each on 4 vCPUs (AMD EPYC).", "r²SCAN relaxations of one site, in our DFT code, 2 runs (108 atoms): 42 to 45 s each on 8 vCPUs (AMD EPYC 9755).", "r²SCAN single points at the full cutoff, on the fine mesh with a search for lower electronic states, and on the coarse mesh, in our DFT code, 2 runs (108 atoms): 48 to 51 s each on one H100.", "single points in PBEsol, RPBE, optB86b-vdW, in our DFT code, 2 runs (108 atoms): 10 s each on one H100."]}